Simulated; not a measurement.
{"formula": "LaAgO2", "space_group": "P6_3/mmc", "property": "Seebeck coefficient against doping and temperature", "of": {"carriers": "electrons"}, "method": {"name": "Boltzmann equation at a constant relaxation time, on r²SCAN's bands with spin–orbit coupling", "program": "The DFT code and BoltzTraP2 26.3.1", "known_error": "In our only tests with gaps over 1 eV in r²SCAN, on three oxides and TiCoSb, whose gaps reach 2.2 eV, it fell short of all 14 measured coefficients, typically by a third. Our checks add no k-points between the lines that a note describes, so a value can occasionally be off by several times what they show, above all where many bands cross near an edge, as in a supercell."}, "notes": ["Each mass is that of one parabolic band with as many electrons and the same conductivity or Seebeck coefficient.", "The values without an axis are for grains of all orientations side by side.", "While one sign of carrier conducts, the coefficient depends on how the relaxation time changes with energy, and not on its length. The second set of values has scattering in proportion to the density of states, which in doped crystals missed measurements by more, nearly always falling short, and sometimes had the wrong sign.", "Doping only moves the Fermi level in the static crystal's bands, which is crude at 10²¹ per cm³. Phonon drag and polarons are left out, and whether the crystal can be so doped or so heated isn't calculated.", "The remaining notes are on the crystal's structure and ground state.", "r²SCAN puts Cu's and Ag's filled d levels too high, so such a compound's gap is typically 0.8 to 1.5 eV too narrow, and can close."], "caution": "Some of these results are doubtful; see the notes after them.", "structure": {"cell": {"a": 3.82, "c": 12.306}, "sites": [["Ag", "2c", "1/3", "2/3", 0.25], ["La", "2a", 0, 0, 0], ["O", "4f", "1/3", "2/3", 0.0843]], "relaxed_in": "r²SCAN", "starting_structure": "a calculated one from the Materials Project"}, "values": {"net_doping_per_cm3": [1e+18, 1e+19, 1e+20, 1e+21], "seebeck_coefficient_microvolt_per_K": {"300 K": [-470, -277, null, -64], "600 K": [-609, -413, -237, -116], "900 K": [-702, -505, -315, -157]}, "seebeck_coefficient_with_scattering_by_density_of_states_microvolt_per_K": {"300 K": [-414, -221, null, -13], "600 K": [-507, -310, -126, -17], "900 K": [-580, -382, -191, -44]}, "seebeck_coefficient_by_axis_microvolt_per_K": {"a": {"300 K": [-472, -278, -126, -65], "600 K": [-618, -422, -246, -117], "900 K": [-709, -512, -321, -158]}, "c": {"300 K": [-469, null, null, null], "600 K": [-597, -401, null, null], "900 K": [-691, null, null, null]}}, "conductivity_over_relaxation_time_1e18_per_ohm_m_s": {"300 K": [0.034, 0.34, 3.2, null], "600 K": [0.03, 0.3, 2.8, 22], "900 K": [0.023, 0.23, 2.3, 18]}, "conductivity_over_relaxation_time_by_axis_1e18_per_ohm_m_s": {"a": {"300 K": [0.028, 0.28, 2.7, 25], "600 K": [0.026, 0.26, 2.5, 21], "900 K": [0.021, 0.21, 2.1, 17]}, "c": {"300 K": [0.045, null, null, null], "600 K": [0.037, 0.37, 3.4, null], "900 K": [0.028, null, null, null]}}, "fermi_level_above_the_conduction_band_bottom_eV": {"300 K": [-0.08, -0.01, 0.08, 0.25], "600 K": [-0.22, -0.1, 0.04, 0.22], "900 K": [-0.4, -0.23, -0.04, 0.18]}, "conductivity_mass_in_electron_masses": {"300 K": [0.83, 0.84, 0.89, null], "600 K": [0.95, 0.95, 1.0, 1.3], "900 K": [1.2, 1.2, 1.2, 1.5]}, "seebeck_mass_in_electron_masses": {"300 K": [0.84, 0.84, null, 2.2], "600 K": [1.2, 1.2, 1.4, 2.1], "900 K": [1.7, 1.7, 1.8, 2.2]}, "highest_power_factor_over_relaxation_time_1e10_W_per_m_K2_s": {"300 K": null, "600 K": 30, "900 K": 45}, "doping_at_that_power_factor_per_cm3": {"300 K": null, "600 K": 9e+20, "900 K": 1e+21}, "seebeck_coefficient_at_that_power_factor_microvolt_per_K": {"300 K": null, "600 K": -119, "900 K": -157}, "with_a_coefficient_of_at_least_100_microvolt_per_K": {"highest_power_factor_over_relaxation_time_1e10_W_per_m_K2_s": {"300 K": null}, "doping_at_that_power_factor_per_cm3": {"300 K": null}, "seebeck_coefficient_at_that_power_factor_microvolt_per_K": {"300 K": null}}, "gap_of_these_bands_eV": 3.22}, "ground_state": {"method": "r²SCAN", "program": "dft", "energy_above_hull_meV_per_atom": 23, "magnetic_order": "none"}, "notes_on_the_results": {"notes": ["The bands have a gap of 3.22 eV, against a gap of 3.31 eV without spin–orbit coupling. r²SCAN puts empty f bands too low and filled ones too high, so these results would be unreliable if the narrow f bands of La lay near a band edge, which this calculation doesn't tell.", "The sums count the calculated bands' states within 1.2 eV of the band edges, with BoltzTraP2's limit on the Fermi function's argument (fd._FD_XMAX) set to 60. For the second set, our script finds the mean squared velocity at each energy in bins of 0.005 meV, on up to eight randomly shifted k-meshes.", "BoltzTraP2 interpolated the bands from 245 k-points that symmetry leaves distinct, and misses further points near the edges by about 2 meV. The crystal's lattice planes lie up to 12.3 Å apart, so each k-point near a band edge was put on a line of 12 across the zone, at right angles to those planes. As a check, the sums were repeated with lines of half as many, and with a Fourier series that is smoother from one line to the next, each time with other random shifts. That changes the given tables of Seebeck coefficients and conductivities by 5% or less, with a coefficient's size taken as at least 86 μV/K and at most 500. Any that it changes by over 5%, or doesn't give, is null, as is an axis's coefficient wherever its conductivity is. So is any mass or power factor that rests on one, or itself changes by over 10%, or whose best doping isn't settled.", "The highest power factor is sought among the dopings of 10¹⁷ to 10²¹ per cm³ that give the coefficient the carriers' own sign, and leave the Fermi level within 0.5 eV of the gap. At 900 K it is still rising at one of those limits."]}, "run_times": {"this_property": ["r²SCAN+SOC single point with band energies, 2 runs (8 atoms, 72 k-points): 10 s (bands at 28 k-points) and 14 s (bands at 99 k-points) on 16 vCPUs (AMD EPYC).", "r²SCAN+SOC single point with band energies (8 atoms, 72 k-points, bands at 160 k-points): 67 s on 4 vCPUs (Intel Xeon).", "BoltzTraP2, band interpolation and Boltzmann transport, 3 runs (8 atoms, 9 bands): from 15 s to 21 s (both of those: 245 irreducible k-points) on 4 vCPUs (Intel Xeon), summing to 51 s.", "Together these used 14 vCPU-minutes."]}}